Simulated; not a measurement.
{"formula": "NaPuCl6", "space_group": "Fm-3m", "property": "relaxed structure and formation energy", "method": {"name": "r²SCAN+rVV10", "program": "dft", "known_error": "On compounds of Pa to Cm in our tests, with or without rVV10, it missed over 50 measured formation enthalpies by 0.07 to 0.08 eV per atom and 147 volumes by 2.2% on average."}, "notes": ["A learned potential took the relaxation's first steps, and DFT finished it. No distortion of lower symmetry was looked for, except any that an order of spins or orbitals brings, so the crystal may be unstable against one.", "The values with spin–orbit coupling rest on a further run, with no atom moved and the spins started along c. All the others leave it out. With Pa to Cm we haven't tested the coupling's effect on the formation energy against measurement, and it can differ much between functionals and between programs.", "The hull is built from a list of measured and predicted phases of these elements, in the same method. Most of those were relaxed by a learned potential and then loosely by DFT, which in a few left the potential's cell as it was.", "In our tests the cohesive energies of Th to Cm missed by up to 1 eV per atom.", "The density takes Pu's mass number as 244.", "The formation energy is relative to bcc Na, distorted δ-Pu (not its usual form, antiferromagnetic in r²SCAN+rVV10, unlike the real metal) and Cl₂ molecules.", "Our list of phases has no other structure of this formula, so none was compared.", "A partly filled 5f shell has several states in r²SCAN, and a calculation can end in one that is up to 0.1 eV per atom above the lowest, with another gap and another ranking of the magnetic orders.", "The moments on plutonium are the spins alone, without the orbital moment, which opposes the spin and is usually as large or larger. The real moments on plutonium, and their order, may be quite different, or they may vanish.", "Plutonium has no stable isotope, so this crystal is radioactive.", "Its gap is called direct or indirect in the zone of the magnetic cell, which is twice as large as the crystal's primitive cell and folds its bands. r²SCAN puts the filled 5f levels of plutonium too high and the empty ones too low, so the real gap may be much wider than r²SCAN's, as it was by 1.5 to 2 eV in our tests of three dioxides.", "r²SCAN+rVV10 can choose the wrong magnetic order, or give one to a crystal that really has none."], "caution": "Some of these results are doubtful; see the notes after them.", "structure": {"cell": {"a": 10.535}, "sites": [["Na", "4a", 0, 0, 0], ["Pu", "4b", 0.5, 0.5, 0.5], ["Cl", "24e", 0.2619, 0, 0]], "relaxed_in": "r²SCAN+rVV10", "before_relaxation": {"source": "a calculated one from the Alexandria database", "space_group": "Fm-3m", "cell": {"a": 10.766}, "sites": [["Na", "4a", 0, 0, 0], ["Pu", "4b", 0.5, 0.5, 0.5], ["Cl", "24e", 0.2658, 0, 0]]}}, "values": {"formation_energy_eV_per_atom": -1.768, "energy_above_hull_meV_per_atom": 140, "cohesive_energy_eV_per_atom": 3.36, "band_gap_eV": 0.91, "gap_is_direct": false, "least_direct_gap_eV": 0.93, "density_g_per_cm3": 2.73, "volume_Å3_per_atom": 36.54, "magnetic_order": "antiferromagnetic", "kind_of_order_is_decided_in_this_method": false, "net_moment_μB_per_formula_unit": 0.0, "formation_energy_with_spin_orbit_eV_per_atom": -1.817, "band_gap_with_spin_orbit_eV": 1.16, "dimensions_of_bonding": 3, "is_polar": false, "nearest_neighbours_Å": {"Pu–Cl": 2.51, "Na–Cl": 2.76}, "neighbours": {"Na": "6 Cl at 2.76 Å [NaCl₆ octahedron]", "Pu": "6 Cl at 2.51 Å [PuCl₆ octahedron]", "Cl": "1 Pu at 2.51 Å and 1 Na at 2.76 Å"}, "lowest_mixture_of_other_formulas": [{"formula": "PuCl4", "space_group": "C2/c", "share_of_atoms": 0.625, "formation_energy_eV_per_atom": -2.151, "structure_is_by_analogy": true}, {"formula": "NaCl", "space_group": "Fm-3m", "share_of_atoms": 0.25, "formation_energy_eV_per_atom": -2.147, "structure_is_from": "the Materials Project"}, {"formula": "Cl2", "space_group": "Cmce", "share_of_atoms": 0.125, "formation_energy_eV_per_atom": -0.207, "structure_is_from": "the Materials Project"}], "energy_above_that_mixture_meV_per_atom": 140}, "notes_on_the_results": {"notes": ["Through its 6 Cl, Na shares corners with 6 Pu. Through its 6 Cl, Pu shares corners with 6 Na.", "The magnetic order is undecided, since the lowest states are too close to rank with confidence. The spins lie 7.4 Å or more apart and hardly couple, so they would be paramagnetic at all but the lowest temperatures.", "A distortion to a lower symmetry shifts atoms by up to 0.02 Å, which is averaged out in the structure that is given."]}, "run_times": {"relaxation_and_ground_state": ["The learned potential PET-OMat, first guess at the structure, which DFT may not use (8 atoms): 9 s on 4 vCPUs (AMD EPYC).", "r²SCAN+rVV10 single point, 12 runs (spin-polarised): from 23 s (8 atoms, 4×4×4 k-mesh, light settings) to 1.8 min (16 atoms, 25 k-points, light settings) on 4 vCPUs (Intel Xeon), summing to 10 min.", "r²SCAN+rVV10 single point, 3 runs (16 atoms, spin-polarised): from 14 s (32 k-points, light settings) to 29 s (64 k-points) on 16 vCPUs (AMD EPYC), summing to 60 s.", "r²SCAN+rVV10 relaxation, 4 runs (spin-polarised): from 20 s (8 atoms, 7×7×7 k-mesh, 2 steps) to 90 s (16 atoms, 196 k-points, 7 steps) on 16 vCPUs, summing to 2.9 min.", "r²SCAN+rVV10 single point with band energies, 3 runs (16 atoms, spin-polarised): from 76 s (24 k-points, bands at 10 k-points) to 1.9 min (64 k-points, bands at 87 k-points) on 16 vCPUs (Intel Xeon), summing to 4.9 min.", "r²SCAN+rVV10+SOC single point with band energies, 2 runs (16 atoms, 24 k-points): 3.8 min (bands at 10 k-points) and 7.3 min (with a search for the band edges over many further k-points) on 32 vCPUs (Intel Xeon).", "Together these used 9.0 vCPU-hours."]}}